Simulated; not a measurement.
{"material": "amorphous Be₀.₆Ta₀.₄O₁.₆ on GaN", "family": "amorphous insulators on GaN and silicon carbide", "design": {"channel": "GaN", "host": "Be", "guest": "Ta", "share": 0.4, "nitrogen": 0}, "what": "one periodic stack of amorphous Be₀.₆Ta₀.₄O₁.₆ and GaN(0001), with two interfaces", "formula": "Be27Ga120Ta18H18N120O81", "method": "Quenched from the melt with the learned potential PET-MAD, and partly relaxed in r²SCAN with the channel's inner planes held. The barriers use this stack's line-up, HSE06 edges for the channel, and dielectric-dependent PBE0 edges for the vibrating glass. The channel is two mirrored halves, whose backs are capped with hydrogen and face each other across a gap.", "check_against_measurements": {"summary": "Barriers for holes were compared with 18 photoemission values from three groups, mostly of simple oxides on GaN. A change of insulator within one group's values was 0.63 eV off, against 1.03 eV for predicting no change, but among the metal oxides alone it was hardly better than predicting no change. Barriers for electrons failed the same check (1.6 eV off, no better than no change), and oxynitrides, the interface's own dipole and the other properties are unchecked.", "properties": {"barrier for holes": {"bar": "missed, with an error in a change of 0.63 eV, where 0.5 was allowed and predicting no change gives 1.03", "least_change_taken_as_resolved": "0.65 eV"}}, "failed": {"barrier for electrons": "an error in a change of 1.63 eV, against a bar of 0.50 and 1.60 for predicting no change"}}, "known_limit": "Against 12 measured cases on GaN and SiC, ten of this method's conduction edges were within about 0.8 eV, as often high as low. MgO's was about 3 eV too low, and that of an oxide of Al and Ti 1.5 eV too high. So a change in the barrier for electrons between insulators was no better than predicting none.", "caveats": ["By our own rule, a cell is partly crystallised if its cations' strongest Bragg peak is over half a perfect crystal's. Glassy ones have 0.15 to 0.4 of it, and some lie between.", "The hybrid's gaps of these glasses can miss those of real films by about 2 eV either way. Silica's is 9.9 eV against a measured 8.9 (Afanas'ev and Stesmans, 2000), and MgO's barriers on GaN are 2.3 eV for holes and 0.1 for electrons, against a measured 1.2 and 2.8 (Supardan and colleagues, 2019)."], "quench_ps": 13.8, "partly_crystallised": false, "strongest_bragg_peak_of_the_cations": 0.23, "barriers_ev": {"electrons": 1.571, "holes": 1.496}, "r2scan_gap_at_one_k_point_ev": 1.847, "largest_force_left_ev_angstrom": 0.081, "structure_from_learned_potential": {"lattice_angstrom": [[9.567, 5.524, 0.0], [-9.567, 5.524, 0.0], [0.0, 0.0, 44.776]], "sites_fractional": [["Ga", 0.0037, 0.4985, 0.6296], ["Ga", 0.1647, 0.8342, 0.6317], ["Ga", 0.0002, 0.0006, 0.626], ["Ga", 0.166, 0.3271, 0.6284], ["Ga", 0.3317, 0.661, 0.6248], ["Ga", 0.3299, 0.1636, 0.6245], ["Ga", 0.5033, 0.5017, 0.624], ["Ga", 0.6613, 0.8269, 0.6266], ["Ga", 0.4946, 0.9868, 0.6265], ["Ga", 0.6618, 0.3289, 0.6258], ["Ga", 0.8358, 0.6716, 0.6282], ["Ga", 0.8268, 0.1672, 0.627], ["N", 0.1641, 0.6679, 0.6141], ["N", 0.3297, 0.9951, 0.6136], ["N", 0.1652, 0.1663, 0.6112], ["N", 0.3306, 0.4914, 0.6117], ["N", 0.4975, 0.8252, 0.6099], ["N", 0.4986, 0.3311, 0.611], ["N", 0.671, 0.6664, 0.6109], ["N", 0.8295, 0.9994, 0.6138], ["N", 0.6586, 0.1608, 0.6118], ["N", 0.835, 0.4993, 0.6155], ["N", 0.0025, 0.8337, 0.6127], ["N", 0.9996, 0.3316, 0.6136], ["Ga", 0.1659, 0.6677, 0.5698], ["Ga", 0.3323, 0.9981, 0.5694], ["Ga", 0.1664, 0.1674, 0.5683], ["Ga", 0.3326, 0.4983, 0.5685], ["Ga", 0.5001, 0.8324, 0.5678], ["Ga", 0.5, 0.333, 0.568], ["Ga", 0.6679, 0.6673, 0.5682], ["Ga", 0.8325, 0.9997, 0.5694], ["Ga", 0.6652, 0.1653, 0.5686], ["Ga", 0.8343, 0.5007, 0.5699], ["Ga", 0.0011, 0.8333, 0.5694], ["Ga", 0.0004, 0.3335, 0.5696], ["N", 0.0, 0.5, 0.5543], ["N", 0.1667, 0.8333, 0.5543], ["N", 0.0, 0.0, 0.5543], ["N", 0.1667, 0.3333, 0.5543], ["N", 0.3333, 0.6667, 0.5543], ["N", 0.3333, 0.1667, 0.5543], ["N", 0.5, 0.5, 0.5543], ["N", 0.6667, 0.8333, 0.5543], ["N", 0.5, 0.0, 0.5543], ["N", 0.6667, 0.3333, 0.5543], ["N", 0.8333, 0.6667, 0.5543], ["N", 0.8333, 0.1667, 0.5543], ["Ga", 0.0, 0.5, 0.5106], ["Ga", 0.1667, 0.8333, 0.5106], ["Ga", 0.0, 0.0, 0.5106], ["Ga", 0.1667, 0.3333, 0.5106], ["Ga", 0.3333, 0.6667, 0.5106], ["Ga", 0.3333, 0.1667, 0.5106], ["Ga", 0.5, 0.5, 0.5106], ["Ga", 0.6667, 0.8333, 0.5106], ["Ga", 0.5, 0.0, 0.5106], ["Ga", 0.6667, 0.3333, 0.5106], ["Ga", 0.8333, 0.6667, 0.5106], ["Ga", 0.8333, 0.1667, 0.5106], ["N", 0.1667, 0.6667, 0.4963], ["N", 0.3333, 1.0, 0.4963], ["N", 0.1667, 0.1667, 0.4963], ["N", 0.3333, 0.5, 0.4963], ["N", 0.5, 0.8333, 0.4963], ["N", 0.5, 0.3333, 0.4963], ["N", 0.6667, 0.6667, 0.4963], ["N", 0.8333, 1.0, 0.4963], ["N", 0.6667, 0.1667, 0.4963], ["N", 0.8333, 0.5, 0.4963], ["N", 0.0, 0.8333, 0.4963], ["N", 1.0, 0.3333, 0.4963], ["Ga", 0.1667, 0.6667, 0.4526], ["Ga", 0.3333, 1.0, 0.4526], ["Ga", 0.1667, 0.1667, 0.4526], ["Ga", 0.3333, 0.5, 0.4526], ["Ga", 0.5, 0.8333, 0.4526], ["Ga", 0.5, 0.3333, 0.4526], ["Ga", 0.6667, 0.6667, 0.4526], ["Ga", 0.8333, 1.0, 0.4526], ["Ga", 0.6667, 0.1667, 0.4526], ["Ga", 0.8333, 0.5, 0.4526], ["Ga", 0.0, 0.8333, 0.4526], ["Ga", 1.0, 0.3333, 0.4526], ["N", 0.0, 0.5, 0.4383], ["N", 0.1667, 0.8333, 0.4383], ["N", 0.0, 0.0, 0.4383], ["N", 0.1667, 0.3333, 0.4383], ["N", 0.3333, 0.6667, 0.4383], ["N", 0.3333, 0.1667, 0.4383], ["N", 0.5, 0.5, 0.4383], ["N", 0.6667, 0.8333, 0.4383], ["N", 0.5, 0.0, 0.4383], ["N", 0.6667, 0.3333, 0.4383], ["N", 0.8333, 0.6667, 0.4383], ["N", 0.8333, 0.1667, 0.4383], ["Ga", 0.0, 0.5, 0.3946], ["Ga", 0.1667, 0.8333, 0.3946], ["Ga", 0.0, 0.0, 0.3946], ["Ga", 0.1667, 0.3333, 0.3946], ["Ga", 0.3333, 0.6667, 0.3946], ["Ga", 0.3333, 0.1667, 0.3946], ["Ga", 0.5, 0.5, 0.3946], ["Ga", 0.6667, 0.8333, 0.3946], ["Ga", 0.5, 0.0, 0.3946], ["Ga", 0.6667, 0.3333, 0.3946], ["Ga", 0.8333, 0.6667, 0.3946], ["Ga", 0.8333, 0.1667, 0.3946], ["N", 0.1667, 0.6667, 0.3803], ["N", 0.3333, 1.0, 0.3803], ["N", 0.1667, 0.1667, 0.3803], ["N", 0.3333, 0.5, 0.3803], ["N", 0.5, 0.8333, 0.3803], ["N", 0.5, 0.3333, 0.3803], ["N", 0.6667, 0.6667, 0.3803], ["N", 0.8333, 1.0, 0.3803], ["N", 0.6667, 0.1667, 0.3803], ["N", 0.8333, 0.5, 0.3803], ["N", 0.0, 0.8333, 0.3803], ["N", 1.0, 0.3333, 0.3803], ["H", 0.3333, 1.0, 0.3575], ["H", 0.1667, 0.1667, 0.3575], ["H", 0.3333, 0.5, 0.3575], ["H", 0.5, 0.8333, 0.3575], ["H", 0.6667, 0.6667, 0.3575], ["H", 0.6667, 0.1667, 0.3575], ["H", 0.8333, 0.5, 0.3575], ["H", 0.0, 0.8333, 0.3575], ["H", 1.0, 0.3333, 0.3575], ["Ga", 0.9968, 0.5124, 0.9973], ["Ga", 0.1649, 0.8402, 0.9972], ["Ga", 0.0002, 0.0038, 0.0022], ["Ga", 0.1676, 0.3365, 0.9989], ["Ga", 0.334, 0.6699, 0.0025], ["Ga", 0.336, 0.172, 0.002], ["Ga", 0.5037, 0.5026, 0.9995], ["Ga", 0.6653, 0.833, 0.0026], ["Ga", 0.4994, 0.0021, 0.0027], ["Ga", 0.6672, 0.3338, 0.0016], ["Ga", 0.8299, 0.6712, 0.0028], ["Ga", 0.8299, 0.1621, 0.9988], ["N", 0.1659, 0.6732, 0.0132], ["N", 0.3306, 0.0004, 0.0141], ["N", 0.1697, 0.1732, 0.0147], ["N", 0.3345, 0.5008, 0.0141], ["N", 0.4994, 0.8359, 0.0157], ["N", 0.5024, 0.3377, 0.0152], ["N", 0.6631, 0.6676, 0.0164], ["N", 0.8319, 0.0005, 0.0156], ["N", 0.6687, 0.1665, 0.0153], ["N", 0.8312, 0.5027, 0.0148], ["N", 0.0023, 0.838, 0.0149], ["N", 0.9973, 0.3383, 0.0105], ["Ga", 0.1658, 0.6678, 0.0573], ["Ga", 0.332, 0.9991, 0.058], ["Ga", 0.1675, 0.1682, 0.0582], ["Ga", 0.3339, 0.4995, 0.0578], ["Ga", 0.5001, 0.8336, 0.0588], ["Ga", 0.5008, 0.3346, 0.0583], ["Ga", 0.6658, 0.6663, 0.0589], ["Ga", 0.8331, 0.0003, 0.0586], ["Ga", 0.6676, 0.1667, 0.0584], ["Ga", 0.8334, 0.5, 0.0581], ["Ga", 0.0012, 0.8342, 0.0582], ["Ga", 0.9995, 0.3343, 0.0564], ["N", 0.0, 0.5, 0.0723], ["N", 0.1667, 0.8333, 0.0723], ["N", 0.0, 0.0, 0.0723], ["N", 0.1667, 0.3333, 0.0723], ["N", 0.3333, 0.6667, 0.0723], ["N", 0.3333, 0.1667, 0.0723], ["N", 0.5, 0.5, 0.0723], ["N", 0.6667, 0.8333, 0.0723], ["N", 0.5, 0.0, 0.0723], ["N", 0.6667, 0.3333, 0.0723], ["N", 0.8333, 0.6667, 0.0723], ["N", 0.8333, 0.1667, 0.0723], ["Ga", 0.0, 0.5, 0.116], ["Ga", 0.1667, 0.8333, 0.116], ["Ga", 0.0, 0.0, 0.116], ["Ga", 0.1667, 0.3333, 0.116], ["Ga", 0.3333, 0.6667, 0.116], ["Ga", 0.3333, 0.1667, 0.116], ["Ga", 0.5, 0.5, 0.116], ["Ga", 0.6667, 0.8333, 0.116], ["Ga", 0.5, 0.0, 0.116], ["Ga", 0.6667, 0.3333, 0.116], ["Ga", 0.8333, 0.6667, 0.116], ["Ga", 0.8333, 0.1667, 0.116], ["N", 0.1667, 0.6667, 0.1303], ["N", 0.3333, 1.0, 0.1303], ["N", 0.1667, 0.1667, 0.1303], ["N", 0.3333, 0.5, 0.1303], ["N", 0.5, 0.8333, 0.1303], ["N", 0.5, 0.3333, 0.1303], ["N", 0.6667, 0.6667, 0.1303], ["N", 0.8333, 1.0, 0.1303], ["N", 0.6667, 0.1667, 0.1303], ["N", 0.8333, 0.5, 0.1303], ["N", 0.0, 0.8333, 0.1303], ["N", 1.0, 0.3333, 0.1303], ["Ga", 0.1667, 0.6667, 0.174], ["Ga", 0.3333, 1.0, 0.174], ["Ga", 0.1667, 0.1667, 0.174], ["Ga", 0.3333, 0.5, 0.174], ["Ga", 0.5, 0.8333, 0.174], ["Ga", 0.5, 0.3333, 0.174], ["Ga", 0.6667, 0.6667, 0.174], ["Ga", 0.8333, 1.0, 0.174], ["Ga", 0.6667, 0.1667, 0.174], ["Ga", 0.8333, 0.5, 0.174], ["Ga", 0.0, 0.8333, 0.174], ["Ga", 1.0, 0.3333, 0.174], ["N", 0.0, 0.5, 0.1883], ["N", 0.1667, 0.8333, 0.1883], ["N", 0.0, 0.0, 0.1883], ["N", 0.1667, 0.3333, 0.1883], ["N", 0.3333, 0.6667, 0.1883], ["N", 0.3333, 0.1667, 0.1883], ["N", 0.5, 0.5, 0.1883], ["N", 0.6667, 0.8333, 0.1883], ["N", 0.5, 0.0, 0.1883], ["N", 0.6667, 0.3333, 0.1883], ["N", 0.8333, 0.6667, 0.1883], ["N", 0.8333, 0.1667, 0.1883], ["Ga", 0.0, 0.5, 0.232], ["Ga", 0.1667, 0.8333, 0.232], ["Ga", 0.0, 0.0, 0.232], ["Ga", 0.1667, 0.3333, 0.232], ["Ga", 0.3333, 0.6667, 0.232], ["Ga", 0.3333, 0.1667, 0.232], ["Ga", 0.5, 0.5, 0.232], ["Ga", 0.6667, 0.8333, 0.232], ["Ga", 0.5, 0.0, 0.232], ["Ga", 0.6667, 0.3333, 0.232], ["Ga", 0.8333, 0.6667, 0.232], ["Ga", 0.8333, 0.1667, 0.232], ["N", 0.1667, 0.6667, 0.2463], ["N", 0.3333, 1.0, 0.2463], ["N", 0.1667, 0.1667, 0.2463], ["N", 0.3333, 0.5, 0.2463], ["N", 0.5, 0.8333, 0.2463], ["N", 0.5, 0.3333, 0.2463], ["N", 0.6667, 0.6667, 0.2463], ["N", 0.8333, 1.0, 0.2463], ["N", 0.6667, 0.1667, 0.2463], ["N", 0.8333, 0.5, 0.2463], ["N", 0.0, 0.8333, 0.2463], ["N", 1.0, 0.3333, 0.2463], ["H", 0.3333, 1.0, 0.2691], ["H", 0.1667, 0.1667, 0.2691], ["H", 0.3333, 0.5, 0.2691], ["H", 0.5, 0.8333, 0.2691], ["H", 0.6667, 0.6667, 0.2691], ["H", 0.6667, 0.1667, 0.2691], ["H", 0.8333, 0.5, 0.2691], ["H", 0.0, 0.8333, 0.2691], ["H", 1.0, 0.3333, 0.2691], ["O", 0.8404, 0.5509, 0.8019], ["Ta", 0.3676, 0.432, 0.8341], ["O", 0.171, 0.8764, 0.8724], ["O", 0.4575, 0.0094, 0.8522], ["O", 0.6331, 0.0321, 0.8089], ["Be", 0.5327, 0.9265, 0.8347], ["O", 0.508, 0.0002, 0.9605], ["Be", 0.9618, 0.7086, 0.9484], ["O", 0.6809, 0.6408, 0.7111], ["O", 0.4207, 0.5341, 0.9095], ["Be", 0.4713, 0.7678, 0.6755], ["O", 0.1158, 0.6903, 0.8285], ["O", 0.9883, 0.576, 0.9589], ["O", 0.9443, 0.3856, 0.7374], ["Be", 0.5421, 0.1685, 0.8427], ["Be", 0.2606, 0.6389, 0.8111], ["Be", 0.8271, 0.6864, 0.8924], ["O", 0.8044, 0.1055, 0.958], ["O", 0.4803, 0.8334, 0.7642], ["Be", 0.6857, 0.6808, 0.9501], ["O", 0.1872, 0.3654, 0.9569], ["O", 0.5176, 0.2012, 0.8122], ["Ta", 0.9391, 0.0054, 0.7366], ["Ta", 0.276, 0.5279, 0.9338], ["O", 0.8401, 0.5956, 0.8658], ["O", 0.6313, 0.3058, 0.6675], ["Be", 0.6637, 0.6688, 0.6773], ["Ta", 0.0227, 0.5352, 0.7122], ["Be", 0.5557, 0.344, 0.8777], ["O", 0.7938, 0.1921, 0.6664], ["Ta", 0.4586, 0.394, 0.7553], ["O", 0.0113, 0.0567, 0.9634], ["Ta", 0.6275, 0.9576, 0.9373], ["O", 0.2178, 0.4984, 0.8309], ["Be", 0.411, 0.1367, 0.7853], ["O", 0.6761, 0.6421, 0.9123], ["O", 0.859, 0.4315, 0.911], ["O", 0.5181, 0.2703, 0.7226], ["O", 0.7332, 0.8515, 0.746], ["O", 0.8412, 0.7266, 0.6678], ["O", 0.2491, 0.6172, 0.7771], ["O", 0.8259, 0.1067, 0.7573], ["O", 0.4258, 0.4589, 0.796], ["O", 0.6376, 0.4528, 0.7657], ["O", 0.3643, 0.3707, 0.7144], ["O", 0.8668, 0.0518, 0.6994], ["Ta", 0.935, 0.6694, 0.831], ["Ta", 0.9483, 0.09, 0.9277], ["Be", 0.4851, 0.1084, 0.7307], ["O", 0.0203, 0.0049, 0.7738], ["Ta", 0.5051, 0.1875, 0.9362], ["O", 0.3295, 0.6272, 0.6648], ["Ta", 0.5871, 0.7263, 0.8849], ["O", 0.0352, 0.0205, 0.666], ["Be", 0.6753, 0.2075, 0.6808], ["O", 0.1274, 0.8541, 0.9555], ["O", 0.9653, 0.7456, 0.9132], ["O", 0.9573, 0.8642, 0.7156], ["O", 0.1335, 0.8383, 0.6733], ["O", 0.467, 0.3688, 0.8563], ["O", 0.5467, 0.5312, 0.9593], ["O", 0.1889, 0.7115, 0.7223], ["Be", 0.0828, 0.9643, 0.7988], ["Be", 0.2057, 0.3344, 0.709], ["O", 0.8294, 0.7043, 0.9629], ["O", 0.6292, 0.0988, 0.7071], ["Be", 0.7624, 0.0947, 0.6941], ["O", 0.9588, 0.8558, 0.8238], ["O", 0.3737, 0.7906, 0.8258], ["O", 0.6491, 0.8158, 0.9609], ["O", 0.4736, 0.5952, 0.7465], ["Be", 0.9986, 0.5214, 0.928], ["O", 0.4754, 0.9171, 0.664], ["Ta", 0.8113, 0.9147, 0.8371], ["O", 0.1916, 0.2625, 0.8357], ["Ta", 0.273, 0.8859, 0.8373], ["O", 0.463, 0.7977, 0.7099], ["O", 0.6547, 0.2931, 0.9617], ["O", 0.3719, 0.1807, 0.9617], ["Ta", 0.0467, 0.3114, 0.8285], ["O", 0.7825, 0.9463, 0.9131], ["O", 0.6415, 0.2722, 0.8678], ["Be", 0.2312, 0.8561, 0.7019], ["O", 0.3674, 0.9824, 0.7117], ["O", 0.3467, 0.2202, 0.7708], ["O", 0.9205, 0.3407, 0.8533], ["O", 0.1368, 0.5414, 0.9147], ["O", 0.638, 0.8914, 0.8563], ["O", 0.9442, 0.2357, 0.9064], ["Be", 0.0269, 0.1349, 0.6858], ["O", 0.7849, 0.7886, 0.87], ["Be", 0.2008, 0.4937, 0.6782], ["Ta", 0.6628, 0.9477, 0.7735], ["O", 0.6526, 0.124, 0.9128], ["O", 0.047, 0.4972, 0.6711], ["O", 0.5311, 0.3466, 0.9125], ["O", 0.9244, 0.1031, 0.8402], ["Ta", 0.1492, 0.9233, 0.9132], ["O", 0.7142, 0.8469, 0.8022], ["O", 0.2281, 0.9765, 0.8077], ["O", 0.7583, 0.2935, 0.7809], ["Be", 0.0062, 0.8759, 0.6797], ["O", 0.3401, 0.6682, 0.9614], ["O", 0.4794, 0.6161, 0.8544], ["O", 0.4981, 0.0918, 0.7648], ["O", 0.895, 0.5913, 0.7122], ["O", 0.1534, 0.3232, 0.671], ["O", 0.5503, 0.5053, 0.6644], ["Be", 0.8786, 0.2786, 0.7649], ["O", 0.0019, 0.3088, 0.7908], ["O", 0.3387, 0.1886, 0.6656], ["O", 0.5083, 0.8115, 0.9096], ["O", 0.0977, 0.1752, 0.7197], ["O", 0.615, 0.773, 0.6657], ["O", 0.0833, 0.049, 0.9079], ["Be", 0.4822, 0.9519, 0.6985], ["Ta", 0.3426, 0.6652, 0.7405], ["Be", 0.8391, 0.6928, 0.7054], ["O", 0.3452, 0.0256, 0.9154], ["Be", 0.6137, 0.168, 0.7901], ["O", 0.2116, 0.4896, 0.7149], ["Ta", 0.8057, 0.2809, 0.8883], ["Be", 0.7455, 0.4238, 0.7808], ["Ta", 0.4771, 0.3303, 0.6866], ["Be", 0.5335, 0.4906, 0.9247], ["Be", 0.6288, 0.7008, 0.7342]]}, "structure_after_r2scan": {"lattice_angstrom": [[9.567, 5.524, 0.0], [-9.567, 5.524, 0.0], [0.0, 0.0, 44.776]], "sites_fractional": [["Ga", 0.0049, 0.4981, 0.6291], ["Ga", 0.1655, 0.8334, 0.6311], ["Ga", 0.0008, 0.9997, 0.6252], ["Ga", 0.1685, 0.3286, 0.628], ["Ga", 0.3329, 0.6617, 0.6242], ["Ga", 0.331, 0.1633, 0.6242], ["Ga", 0.504, 0.5009, 0.6237], ["Ga", 0.6622, 0.8263, 0.6262], ["Ga", 0.4965, 0.9873, 0.6262], ["Ga", 0.6628, 0.3284, 0.6255], ["Ga", 0.8365, 0.6705, 0.6277], ["Ga", 0.8284, 0.1672, 0.627], ["N", 0.1648, 0.6675, 0.6137], ["N", 0.3311, 0.9948, 0.6135], ["N", 0.1664, 0.1662, 0.6112], ["N", 0.3327, 0.4928, 0.6114], ["N", 0.4989, 0.8257, 0.6097], ["N", 0.4996, 0.3307, 0.6108], ["N", 0.6717, 0.6657, 0.6107], ["N", 0.8303, 0.9992, 0.6137], ["N", 0.6606, 0.161, 0.6117], ["N", 0.8358, 0.4986, 0.6153], ["N", 0.0033, 0.833, 0.6124], ["N", 0.0009, 0.3313, 0.6135], ["Ga", 0.1659, 0.6677, 0.5696], ["Ga", 0.3324, 0.998, 0.5694], ["Ga", 0.1666, 0.1675, 0.5682], ["Ga", 0.3329, 0.4985, 0.5683], ["Ga", 0.5002, 0.8325, 0.5677], ["Ga", 0.5001, 0.3331, 0.5679], ["Ga", 0.668, 0.6672, 0.5681], ["Ga", 0.8324, 0.9998, 0.5693], ["Ga", 0.6655, 0.1654, 0.5686], ["Ga", 0.8344, 0.5006, 0.5698], ["Ga", 0.0011, 0.8331, 0.5692], ["Ga", 0.0005, 0.3334, 0.5695], ["N", 0.0, 0.5, 0.5543], ["N", 0.1667, 0.8333, 0.5543], ["N", 0.0, 0.0, 0.5543], ["N", 0.1667, 0.3333, 0.5543], ["N", 0.3333, 0.6667, 0.5543], ["N", 0.3333, 0.1667, 0.5543], ["N", 0.5, 0.5, 0.5543], ["N", 0.6667, 0.8333, 0.5543], ["N", 0.5, 0.0, 0.5543], ["N", 0.6667, 0.3333, 0.5543], ["N", 0.8333, 0.6667, 0.5543], ["N", 0.8333, 0.1667, 0.5543], ["Ga", 0.0, 0.5, 0.5106], ["Ga", 0.1667, 0.8333, 0.5106], ["Ga", 0.0, 0.0, 0.5106], ["Ga", 0.1667, 0.3333, 0.5106], ["Ga", 0.3333, 0.6667, 0.5106], ["Ga", 0.3333, 0.1667, 0.5106], ["Ga", 0.5, 0.5, 0.5106], ["Ga", 0.6667, 0.8333, 0.5106], ["Ga", 0.5, 0.0, 0.5106], ["Ga", 0.6667, 0.3333, 0.5106], ["Ga", 0.8333, 0.6667, 0.5106], ["Ga", 0.8333, 0.1667, 0.5106], ["N", 0.1667, 0.6667, 0.4963], ["N", 0.3333, 1.0, 0.4963], ["N", 0.1667, 0.1667, 0.4963], ["N", 0.3333, 0.5, 0.4963], ["N", 0.5, 0.8333, 0.4963], ["N", 0.5, 0.3333, 0.4963], ["N", 0.6667, 0.6667, 0.4963], ["N", 0.8333, 1.0, 0.4963], ["N", 0.6667, 0.1667, 0.4963], ["N", 0.8333, 0.5, 0.4963], ["N", 0.0, 0.8333, 0.4963], ["N", 1.0, 0.3333, 0.4963], ["Ga", 0.1667, 0.6667, 0.4526], ["Ga", 0.3333, 1.0, 0.4526], ["Ga", 0.1667, 0.1667, 0.4526], ["Ga", 0.3333, 0.5, 0.4526], ["Ga", 0.5, 0.8333, 0.4526], ["Ga", 0.5, 0.3333, 0.4526], ["Ga", 0.6667, 0.6667, 0.4526], ["Ga", 0.8333, 1.0, 0.4526], ["Ga", 0.6667, 0.1667, 0.4526], ["Ga", 0.8333, 0.5, 0.4526], ["Ga", 0.0, 0.8333, 0.4526], ["Ga", 1.0, 0.3333, 0.4526], ["N", 0.0, 0.5, 0.4383], ["N", 0.1667, 0.8333, 0.4383], ["N", 0.0, 0.0, 0.4383], ["N", 0.1667, 0.3333, 0.4383], ["N", 0.3333, 0.6667, 0.4383], ["N", 0.3333, 0.1667, 0.4383], ["N", 0.5, 0.5, 0.4383], ["N", 0.6667, 0.8333, 0.4383], ["N", 0.5, 0.0, 0.4383], ["N", 0.6667, 0.3333, 0.4383], ["N", 0.8333, 0.6667, 0.4383], ["N", 0.8333, 0.1667, 0.4383], ["Ga", 0.0, 0.5, 0.3946], ["Ga", 0.1667, 0.8333, 0.3946], ["Ga", 0.0, 0.0, 0.3946], ["Ga", 0.1667, 0.3333, 0.3946], ["Ga", 0.3333, 0.6667, 0.3946], ["Ga", 0.3333, 0.1667, 0.3946], ["Ga", 0.5, 0.5, 0.3946], ["Ga", 0.6667, 0.8333, 0.3946], ["Ga", 0.5, 0.0, 0.3946], ["Ga", 0.6667, 0.3333, 0.3946], ["Ga", 0.8333, 0.6667, 0.3946], ["Ga", 0.8333, 0.1667, 0.3946], ["N", 0.1667, 0.6667, 0.3803], ["N", 0.3333, 1.0, 0.3803], ["N", 0.1667, 0.1667, 0.3803], ["N", 0.3333, 0.5, 0.3803], ["N", 0.5, 0.8333, 0.3803], ["N", 0.5, 0.3333, 0.3803], ["N", 0.6667, 0.6667, 0.3803], ["N", 0.8333, 1.0, 0.3803], ["N", 0.6667, 0.1667, 0.3803], ["N", 0.8333, 0.5, 0.3803], ["N", 0.0, 0.8333, 0.3803], ["N", 1.0, 0.3333, 0.3803], ["H", 0.3333, 1.0, 0.3575], ["H", 0.1667, 0.1667, 0.3575], ["H", 0.3333, 0.5, 0.3575], ["H", 0.5, 0.8333, 0.3575], ["H", 0.6667, 0.6667, 0.3575], ["H", 0.6667, 0.1667, 0.3575], ["H", 0.8333, 0.5, 0.3575], ["H", 0.0, 0.8333, 0.3575], ["H", 1.0, 0.3333, 0.3575], ["Ga", 0.9977, 0.513, 0.9969], ["Ga", 0.1652, 0.84, 0.9972], ["Ga", 0.0006, 0.003, 0.0021], ["Ga", 0.1673, 0.3359, 0.9986], ["Ga", 0.3343, 0.6694, 0.0021], ["Ga", 0.337, 0.1727, 0.0015], ["Ga", 0.5044, 0.503, 0.9992], ["Ga", 0.6667, 0.8339, 0.0021], ["Ga", 0.5003, 0.0022, 0.0022], ["Ga", 0.668, 0.3337, 0.0012], ["Ga", 0.8305, 0.6709, 0.0025], ["Ga", 0.8314, 0.1634, 0.999], ["N", 0.1669, 0.6735, 0.0131], ["N", 0.3319, 0.0012, 0.0137], ["N", 0.1703, 0.1731, 0.0145], ["N", 0.3344, 0.5001, 0.0138], ["N", 0.5, 0.8356, 0.0153], ["N", 0.5035, 0.3382, 0.015], ["N", 0.6638, 0.6682, 0.0161], ["N", 0.833, 0.0012, 0.0156], ["N", 0.6692, 0.1667, 0.0151], ["N", 0.8321, 0.5027, 0.0145], ["N", 0.0025, 0.8373, 0.015], ["N", 0.9985, 0.3393, 0.0107], ["Ga", 0.1659, 0.6678, 0.0572], ["Ga", 0.3321, 0.9992, 0.0578], ["Ga", 0.1675, 0.1682, 0.0581], ["Ga", 0.3339, 0.4994, 0.0576], ["Ga", 0.5002, 0.8336, 0.0586], ["Ga", 0.5009, 0.3347, 0.0582], ["Ga", 0.6659, 0.6664, 0.0588], ["Ga", 0.8331, 0.0003, 0.0585], ["Ga", 0.6676, 0.1668, 0.0583], ["Ga", 0.8334, 0.5001, 0.0579], ["Ga", 0.001, 0.834, 0.0582], ["Ga", 0.9996, 0.3346, 0.0565], ["N", 0.0, 0.5, 0.0723], ["N", 0.1667, 0.8333, 0.0723], ["N", 0.0, 0.0, 0.0723], ["N", 0.1667, 0.3333, 0.0723], ["N", 0.3333, 0.6667, 0.0723], ["N", 0.3333, 0.1667, 0.0723], ["N", 0.5, 0.5, 0.0723], ["N", 0.6667, 0.8333, 0.0723], ["N", 0.5, 0.0, 0.0723], ["N", 0.6667, 0.3333, 0.0723], ["N", 0.8333, 0.6667, 0.0723], ["N", 0.8333, 0.1667, 0.0723], ["Ga", 0.0, 0.5, 0.116], ["Ga", 0.1667, 0.8333, 0.116], ["Ga", 0.0, 0.0, 0.116], ["Ga", 0.1667, 0.3333, 0.116], ["Ga", 0.3333, 0.6667, 0.116], ["Ga", 0.3333, 0.1667, 0.116], ["Ga", 0.5, 0.5, 0.116], ["Ga", 0.6667, 0.8333, 0.116], ["Ga", 0.5, 0.0, 0.116], ["Ga", 0.6667, 0.3333, 0.116], ["Ga", 0.8333, 0.6667, 0.116], ["Ga", 0.8333, 0.1667, 0.116], ["N", 0.1667, 0.6667, 0.1303], ["N", 0.3333, 1.0, 0.1303], ["N", 0.1667, 0.1667, 0.1303], ["N", 0.3333, 0.5, 0.1303], ["N", 0.5, 0.8333, 0.1303], ["N", 0.5, 0.3333, 0.1303], ["N", 0.6667, 0.6667, 0.1303], ["N", 0.8333, 1.0, 0.1303], ["N", 0.6667, 0.1667, 0.1303], ["N", 0.8333, 0.5, 0.1303], ["N", 0.0, 0.8333, 0.1303], ["N", 1.0, 0.3333, 0.1303], ["Ga", 0.1667, 0.6667, 0.174], ["Ga", 0.3333, 1.0, 0.174], ["Ga", 0.1667, 0.1667, 0.174], ["Ga", 0.3333, 0.5, 0.174], ["Ga", 0.5, 0.8333, 0.174], ["Ga", 0.5, 0.3333, 0.174], ["Ga", 0.6667, 0.6667, 0.174], ["Ga", 0.8333, 1.0, 0.174], ["Ga", 0.6667, 0.1667, 0.174], ["Ga", 0.8333, 0.5, 0.174], ["Ga", 0.0, 0.8333, 0.174], ["Ga", 1.0, 0.3333, 0.174], ["N", 0.0, 0.5, 0.1883], ["N", 0.1667, 0.8333, 0.1883], ["N", 0.0, 0.0, 0.1883], ["N", 0.1667, 0.3333, 0.1883], ["N", 0.3333, 0.6667, 0.1883], ["N", 0.3333, 0.1667, 0.1883], ["N", 0.5, 0.5, 0.1883], ["N", 0.6667, 0.8333, 0.1883], ["N", 0.5, 0.0, 0.1883], ["N", 0.6667, 0.3333, 0.1883], ["N", 0.8333, 0.6667, 0.1883], ["N", 0.8333, 0.1667, 0.1883], ["Ga", 0.0, 0.5, 0.232], ["Ga", 0.1667, 0.8333, 0.232], ["Ga", 0.0, 0.0, 0.232], ["Ga", 0.1667, 0.3333, 0.232], ["Ga", 0.3333, 0.6667, 0.232], ["Ga", 0.3333, 0.1667, 0.232], ["Ga", 0.5, 0.5, 0.232], ["Ga", 0.6667, 0.8333, 0.232], ["Ga", 0.5, 0.0, 0.232], ["Ga", 0.6667, 0.3333, 0.232], ["Ga", 0.8333, 0.6667, 0.232], ["Ga", 0.8333, 0.1667, 0.232], ["N", 0.1667, 0.6667, 0.2463], ["N", 0.3333, 1.0, 0.2463], ["N", 0.1667, 0.1667, 0.2463], ["N", 0.3333, 0.5, 0.2463], ["N", 0.5, 0.8333, 0.2463], ["N", 0.5, 0.3333, 0.2463], ["N", 0.6667, 0.6667, 0.2463], ["N", 0.8333, 1.0, 0.2463], ["N", 0.6667, 0.1667, 0.2463], ["N", 0.8333, 0.5, 0.2463], ["N", 0.0, 0.8333, 0.2463], ["N", 1.0, 0.3333, 0.2463], ["H", 0.3333, 1.0, 0.2691], ["H", 0.1667, 0.1667, 0.2691], ["H", 0.3333, 0.5, 0.2691], ["H", 0.5, 0.8333, 0.2691], ["H", 0.6667, 0.6667, 0.2691], ["H", 0.6667, 0.1667, 0.2691], ["H", 0.8333, 0.5, 0.2691], ["H", 0.0, 0.8333, 0.2691], ["H", 1.0, 0.3333, 0.2691], ["O", 0.8414, 0.5462, 0.8018], ["Ta", 0.3735, 0.4326, 0.8338], ["O", 0.1738, 0.8807, 0.8737], ["O", 0.4576, 0.0097, 0.8515], ["O", 0.6353, 0.0314, 0.8089], ["Be", 0.5315, 0.9263, 0.8347], ["O", 0.5125, 0.002, 0.9603], ["Be", 0.9627, 0.7092, 0.9481], ["O", 0.6821, 0.638, 0.7111], ["O", 0.4189, 0.5336, 0.9085], ["Be", 0.4759, 0.7698, 0.675], ["O", 0.1093, 0.6877, 0.8314], ["O", 0.99, 0.5752, 0.9583], ["O", 0.945, 0.378, 0.736], ["Be", 0.5439, 0.1688, 0.8425], ["Be", 0.2726, 0.6389, 0.81], ["Be", 0.8257, 0.6882, 0.8927], ["O", 0.8129, 0.1131, 0.958], ["O", 0.4809, 0.8314, 0.7637], ["Be", 0.6855, 0.6824, 0.9501], ["O", 0.1783, 0.3546, 0.9561], ["O", 0.5266, 0.2041, 0.8115], ["Ta", 0.9369, 0.9982, 0.7373], ["Ta", 0.2738, 0.5211, 0.9338], ["O", 0.828, 0.5902, 0.8664], ["O", 0.6314, 0.3016, 0.6671], ["Be", 0.6656, 0.6667, 0.6771], ["Ta", 0.0253, 0.5319, 0.7119], ["Be", 0.5669, 0.3514, 0.8773], ["O", 0.7978, 0.1892, 0.6668], ["Ta", 0.4617, 0.3915, 0.7546], ["O", 0.0102, 0.0427, 0.9628], ["Ta", 0.6341, 0.9641, 0.9368], ["O", 0.2231, 0.4997, 0.8299], ["Be", 0.4269, 0.1441, 0.784], ["O", 0.6755, 0.644, 0.9124], ["O", 0.8648, 0.4365, 0.9096], ["O", 0.5233, 0.2715, 0.7223], ["O", 0.7328, 0.8471, 0.7467], ["O", 0.8418, 0.7223, 0.6677], ["O", 0.2507, 0.6162, 0.7763], ["O", 0.8287, 0.1036, 0.757], ["O", 0.427, 0.4563, 0.7953], ["O", 0.6409, 0.451, 0.7652], ["O", 0.362, 0.364, 0.7142], ["O", 0.8554, 0.0335, 0.6996], ["Ta", 0.9276, 0.6618, 0.832], ["Ta", 0.957, 0.0981, 0.9283], ["Be", 0.4935, 0.1094, 0.73], ["O", 0.0204, 0.9973, 0.774], ["Ta", 0.507, 0.1916, 0.9357], ["O", 0.3325, 0.6343, 0.6643], ["Ta", 0.587, 0.7275, 0.8845], ["O", 0.0316, 0.0135, 0.6653], ["Be", 0.6807, 0.2083, 0.6809], ["O", 0.1277, 0.8528, 0.9558], ["O", 0.9657, 0.7485, 0.913], ["O", 0.957, 0.8596, 0.7153], ["O", 0.1354, 0.8373, 0.673], ["O", 0.4795, 0.376, 0.8554], ["O", 0.543, 0.5328, 0.9588], ["O", 0.1911, 0.7112, 0.7218], ["Be", 0.077, 0.9543, 0.7998], ["Be", 0.2044, 0.3294, 0.7065], ["O", 0.8274, 0.6993, 0.9625], ["O", 0.6315, 0.0996, 0.7074], ["Be", 0.7615, 0.0901, 0.6944], ["O", 0.9517, 0.8472, 0.8237], ["O", 0.374, 0.7894, 0.8252], ["O", 0.6541, 0.8193, 0.9605], ["O", 0.4741, 0.5921, 0.7457], ["Be", 0.0022, 0.5225, 0.9274], ["O", 0.4844, 0.9216, 0.6639], ["Ta", 0.8107, 0.914, 0.8368], ["O", 0.1979, 0.2644, 0.8363], ["Ta", 0.2699, 0.8809, 0.8381], ["O", 0.4665, 0.7981, 0.7096], ["O", 0.6568, 0.2955, 0.9613], ["O", 0.3746, 0.1867, 0.9612], ["Ta", 0.0522, 0.3118, 0.8278], ["O", 0.7923, 0.957, 0.913], ["O", 0.6446, 0.2717, 0.8675], ["Be", 0.2329, 0.8558, 0.7017], ["O", 0.3702, 0.9822, 0.7115], ["O", 0.3517, 0.2176, 0.7704], ["O", 0.923, 0.3397, 0.8522], ["O", 0.1398, 0.5402, 0.9142], ["O", 0.6385, 0.8929, 0.8563], ["O", 0.9498, 0.2404, 0.9056], ["Be", 0.0095, 0.1094, 0.6867], ["O", 0.7841, 0.7907, 0.8704], ["Be", 0.2083, 0.4987, 0.6776], ["Ta", 0.662, 0.9471, 0.7733], ["O", 0.6573, 0.1268, 0.9125], ["O", 0.0487, 0.4987, 0.6706], ["O", 0.5341, 0.3508, 0.9119], ["O", 0.9285, 0.102, 0.838], ["Ta", 0.1502, 0.9268, 0.9139], ["O", 0.7112, 0.8442, 0.8023], ["O", 0.2211, 0.9668, 0.8088], ["O", 0.7654, 0.2927, 0.7806], ["Be", 0.0052, 0.8693, 0.6793], ["O", 0.3378, 0.6621, 0.961], ["O", 0.483, 0.62, 0.8534], ["O", 0.5092, 0.0925, 0.7642], ["O", 0.8974, 0.588, 0.712], ["O", 0.1707, 0.3383, 0.6698], ["O", 0.5513, 0.5026, 0.6642], ["Be", 0.8837, 0.2767, 0.7643], ["O", 0.0103, 0.3063, 0.7898], ["O", 0.3407, 0.1871, 0.6652], ["O", 0.5143, 0.8173, 0.9096], ["O", 0.0906, 0.1684, 0.718], ["O", 0.6161, 0.7696, 0.6652], ["O", 0.0901, 0.0567, 0.9075], ["Be", 0.4849, 0.9519, 0.6983], ["Ta", 0.344, 0.6638, 0.7396], ["Be", 0.8402, 0.6885, 0.7055], ["O", 0.3479, 0.0284, 0.9159], ["Be", 0.6224, 0.167, 0.7904], ["O", 0.214, 0.4902, 0.7143], ["Ta", 0.8122, 0.2842, 0.8876], ["Be", 0.7473, 0.4202, 0.7806], ["Ta", 0.4782, 0.3281, 0.6863], ["Be", 0.5331, 0.4928, 0.9241], ["Be", 0.6292, 0.6969, 0.7344]]}, "definitions": "The barrier for holes is the channel's valence edge less the insulator's, and that for electrons is the insulator's conduction edge less the channel's. By our own rule, the glass's valence edge passes over one filled level for every 20 anions, which in oxides usually puts it 0.2 to 0.7 eV under the highest, and with nitrogen can put it further. Its conduction edge passes over up to as many empty levels that are spread over fewer than ten atoms.", "run_times": ["r²SCAN and HSE06 on the channel's crystal (4 atoms): 11 s on 16 vCPUs (Intel Xeon).", "melt, quench and vibrations of the glass with PET-MAD, 6 runs (117 atoms): 2,863 to 4,003 s each on 4 vCPUs (AMD EPYC).", "r²SCAN relaxation of the glass in the DFT code, 6 runs (117 atoms): 340 to 501 s each on 16 vCPUs (AMD EPYC, Intel Xeon).", "levels of the glass in the DFT code, once with HSE06 and twice with dielectric-dependent PBE0, 6 runs (117 atoms): 192 to 860 s each on 16 vCPUs (AMD EPYC, Intel Xeon).", "melt and quench of the insulator on the channel with PET-MAD, 10 runs (294 atoms): 1,228 to 2,573 s each on 16 vCPUs (AMD EPYC).", "r²SCAN relaxation of the stack in the DFT code, 10 runs (384 atoms): 313 to 788 s each on 16 vCPUs (AMD EPYC, Intel Xeon)."]}